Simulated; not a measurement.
{"formula": "MgPtAu2", "space_group": "I-4m2", "property": "optical response and colour of a metal", "method": {"name": "r²SCAN", "program": "dft", "known_error": "In our tests on 21 metals, its reflectance near 633 nm missed the measured one by 4 percentage points in the median, but by 19 to 28 in copper, TiN and AuAl₂, and in an earlier test by 38 in VN."}, "notes": ["The spectrum is that of independent particles, without local fields or spin–orbit coupling. The free electrons' damping isn't calculated, but taken as 0.1 eV. The transitions between bands are smeared by 0.1 eV, and their lifetimes, which would smooth peaks and dips, are left out.", "A reflectance is a flat surface's at normal incidence, and the colour is that of its mirror reflection in daylight. They and ε are means over polarisations. The film is free-standing and has that mean ε, and the sunlight is AM1.5G. The sphere is far smaller than the wavelength, and a value for a range is a mean over photon energy.", "r²SCAN puts the filled d bands of Au too high, so any transitions from them begin too low, in a true metal by some tenths of an eV.", "The lowest plasmon is taken as the first energy at which ε₁ rises through zero with an ε₂ under 2, or under 5 if that zero is sharp."], "values": {"unscreened_plasma_energy_of_free_electrons_eV": 6.5, "least_unscreened_plasma_energy_over_polarisations_eV": 5.75, "polarisation_of_plasmon_and_onset": "along c", "lowest_plasmon_eV": null, "interband_onset_eV": null, "reflectance_percent": {"450 nm": 53, "550 nm": 59, "633 nm": 63, "650 nm": 63}, "permittivity_at_633_nm": {"ε1": -7.4, "ε2": 18}, "interband_ε2": {"0.5 eV": 4.4, "0.75 eV": 6.5, "1 eV": 18, "1.25 eV": 33, "1.5 eV": 26, "2 eV": 17, "3 eV": 10, "5 eV": 5.3}, "plasmonic_quality_−ε1/ε2_at_633_nm": 0.41, "colour_CIELAB": {"L*": 81, "a*": 2, "b*": 6, "C*": 6}, "sunlight_absorbed_by_an_opaque_piece_percent": 36, "daylight_through_a_10_nm_film_percent": 28, "width_of_hyperbolic_range_eV": 0.0, "absorption_of_a_small_sphere_in_water_um2_per_um3": {"400 to 700 nm": 20, "700 to 1350 nm": 4.5}, "mean_interband_ε2_from_800_to_2500_nm": 18}, "structure": {"cell": {"a": 4.038, "c": 8.112}, "sites": [["Mg", "2a", 0, 0, 0], ["Pt", "2c", 0, 0.5, 0.25], ["Au", "2b", 0, 0, 0.5], ["Au", "2d", 0, 0.5, 0.75]], "relaxed_in": "r²SCAN", "starting_structure": "a calculated one from the Alexandria database"}, "ground_state": {"method": "r²SCAN", "program": "dft", "energy_above_hull_meV_per_atom": 45, "magnetic_order": "none"}, "notes_on_the_results": {"notes": ["The free electrons' plasma energy is 6.50 eV (5.8 across c and 7.8 along c). The plasmon is given for light polarised along c, where the crystal conducts best. That polarisation's ε₁ first rises through zero at 6.35 eV, but with an ε₂ of 4.3 that is too damped to count as a plasmon. With such a loss a zero counts only if its width is under a fifth of its energy, and this one's width is 6.33 eV. That polarisation has no plasmon up to 24 eV.", "Up to 8 eV, the mean ε₂ of the transitions between bands has a local peak of 33 at 1.3 eV. For light polarised along c, the ε₂ of the transitions between bands is already over 1 at 0.3 eV, the lowest energy that is looked at, so no onset is given.", "At 633 nm, depending on the polarisation, it reflects 60% across c and 68% along c, a contrast of 8 points.", "The absorption of a small sphere of it in water has no strong, clear peak between 0.5 and 5 eV, but rises to 79 μm² per μm³ by 5 eV. The sphere's plasmon needs ε₁ near −3.5 and a small ε₂.", "From 6.89 eV to 8 eV, the highest that is looked at, ε₁ is negative for one polarisation and positive for another, and that is the widest of several such stretches. But to count as hyperbolic it has to be larger in size than ε₂ in both, and no such range is 0.05 eV wide. Within that stretch it comes nearest at 7.28 eV, where ε is 0.12 + 3.9i across c and −0.19 + 3.9i along c.", "The remaining notes are on the crystal's structure and ground state.", "The crystal lies 45 meV per atom above another structure of this formula, one from Alexandria in space group P4/mmm."]}, "run_times": {"this_property": ["r²SCAN single point with independent-particle optics (4 atoms, 864 k-points, 60 bands, k·p interpolation between the k-points): 41 s on 4 vCPUs (AMD EPYC)."]}}